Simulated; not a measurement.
{"material": "amorphous Ge₇₃Ga₁₈Ta₉ oxide", "nominal_atomic_percent": {"Ga": 6.09, "Ge": 24.7, "O": 66.16, "Ta": 3.05}, "how_its_cells_were_made": "The learned potential PET-MAD-S 1.6 cooled 6 melts of about 100 atoms (starting temperature 3200 to 3600 K) at 71 to 79 K/ps, with its pressure corrected to DFT's, to 45% of their starting temperature, and then to 300 K in a few ps. VASP, in r²SCAN+rVV10 without spin, then relaxed each glass's atoms and volume at 0 K. Springs kept the hot anions from pairing. So fast a quench leaves more disorder than a real glass has, and the composition may really crystallise or unmix.", "cell": "Number 3 of 6. One cell's values scatter about the glass's.", "atoms_in_the_cell": {"Ga": 7, "Ge": 25, "O": 68, "Ta": 3}, "structure": {"method": "A learned potential's quench, last relaxed in r²SCAN+rVV10 by our DFT code.", "cubic_cell_side_angstrom": 11.501, "positions_angstrom": {"Ga": [[10.17, 9.56, 5.91], [8.55, 9.81, 8.52], [10.39, 8.99, 2.89], [10.79, 0.2, 3.11], [9.75, 1.11, 8.73], [5.65, 10.57, 3.37], [0.14, 3.32, 4.17]], "Ge": [[4.15, 0.8, 10.66], [0.37, 2.62, 1.12], [2.53, 8.52, 5.65], [1.36, 10.66, 7.41], [8.84, 1.75, 1.52], [7.11, 9.69, 5.53], [5.31, 7.62, 7.06], [9.25, 6.38, 8.3], [2.96, 1.16, 1.93], [5.28, 10.12, 9.05], [8.94, 6.84, 1.34], [5.62, 4.96, 3.73], [4.88, 0.31, 6.54], [6.88, 2.51, 7.73], [7.04, 2.03, 10.61], [1.82, 8.94, 10.18], [0.83, 2.4, 7.34], [7.07, 4.33, 1.24], [2.12, 3.37, 10.04], [11.45, 7.03, 4.89], [3.83, 6.26, 10.79], [11.03, 6.87, 10.58], [1.67, 10.05, 1.44], [6.24, 5.29, 8.81], [4.45, 2.1, 4.23]], "O": [[4.87, 6.49, 3.7], [8.93, 8.42, 2.06], [10.29, 2.09, 0.58], [1.61, 3.58, 8.37], [0.59, 3.95, 2.32], [9.82, 3.51, 4.54], [3.1, 2.38, 3.16], [0.59, 6.21, 0.33], [3.82, 1.39, 5.73], [5.64, 1.36, 9.89], [0.73, 3.48, 11.08], [0.15, 8.46, 10.29], [9.45, 5.71, 6.65], [1.6, 1.41, 0.89], [2.82, 7.49, 10.06], [5.79, 3.61, 8.5], [10.08, 5.84, 2.17], [7.3, 5.2, 4.31], [6.87, 3.7, 11.1], [3.71, 7.55, 6.46], [9.39, 7.03, 11.16], [11.16, 10.38, 7.14], [7.97, 5.39, 8.98], [2.37, 6.12, 2.6], [0.21, 7.69, 3.2], [5.44, 6.11, 10.09], [1.01, 2.84, 5.69], [1.54, 0.84, 7.74], [2.28, 8.44, 1.41], [0.16, 1.75, 3.07], [8.99, 8.08, 8.25], [4.29, 11.17, 8.01], [9.95, 7.88, 5.19], [4.35, 1.15, 0.86], [4.42, 10.55, 10.51], [2.07, 9.6, 8.58], [6.95, 10.5, 9.0], [9.63, 11.01, 9.35], [5.79, 5.96, 7.26], [5.43, 10.44, 5.56], [6.67, 8.1, 6.07], [11.46, 10.3, 1.91], [4.92, 9.2, 2.48], [3.22, 4.63, 10.56], [5.59, 4.17, 2.15], [7.39, 6.03, 1.28], [6.42, 1.13, 6.83], [10.51, 10.28, 4.25], [2.93, 1.8, 9.95], [0.23, 5.41, 4.34], [1.84, 10.39, 11.21], [7.35, 10.02, 3.88], [7.76, 1.05, 0.31], [10.77, 5.99, 9.08], [8.48, 10.18, 6.55], [2.64, 11.05, 2.52], [5.09, 3.64, 4.77], [9.06, 0.57, 2.72], [4.31, 6.75, 0.87], [8.22, 3.3, 2.06], [7.86, 3.33, 6.56], [10.62, 2.31, 7.81], [5.2, 8.44, 8.6], [1.02, 7.72, 6.08], [2.35, 10.22, 6.01], [8.04, 2.05, 9.06], [2.82, 8.44, 3.98], [5.41, 0.87, 3.44]], "Ta": [[0.6, 5.91, 2.2], [8.64, 4.53, 5.43], [3.78, 7.65, 2.5]]}}, "density": {"method": "The volume that VASP's r²SCAN+rVV10 gave after the learned potential's quench.", "known_error": "It was 4% from the measured density (root mean square) in 45 oxide glasses and dense films.", "g_per_cm3": 4.29}, "thermal_conductivity": {"method": "Calculated by the harmonic theory of Allen and Feldman, in r²SCAN+rVV10 without spin, by our plane-wave PAW DFT code. That relaxed the cell's atoms again at its volume, to 0.003 eV/Å, and found its force constants by perturbation theory, at 500 eV and Γ. They were interpolated to 4×4×4 wavevectors, with the long-ranged forces of the Born charges. A mode's diffusivity sums its couplings to the others by the heat flux, and we gave that sum's delta function a Gaussian's standard deviation of 1 meV, which is four spacings of the lower half of the modes. The modes have Bose–Einstein statistics, and the structure is frozen at every temperature. Anharmonicity, the long free paths of sound waves, any electrons' heat and a film's interfaces are left out.", "known_error": "It usually reads low, and it failed its check on films. For about 55 bulk oxide glasses at room temperature, it gave a median 0.8 of the measured value, and 0.65 to 1.1 for eight in ten. About a quarter of those were measured as diffusivities, which we multiplied by our own heat capacities. For 19 oxide and nitride films the median was 0.8 too, but that range was 0.5 to 1.6, and it predicted the changes between one laboratory's films no better than assuming none. In–Zn and In–Ga–Zn oxides read 0.45 to 0.75, and no oxide of Hf or Zr could be checked. Other temperatures are nearly unchecked, and the cold values can be much lower still, as Si₃N₄'s was at 100 K.", "at_300_k_w_per_m_k": 0.594, "along_x_y_and_z_at_300_k_w_per_m_k": [0.561, 0.627, 0.594], "by_temperature_w_per_m_k": {"100 K": 0.372, "150 K": 0.469, "200 K": 0.526, "250 K": 0.565, "300 K": 0.594, "400 K": 0.632, "500 K": 0.655, "600 K": 0.669}}, "dielectric_response": {"method": "Perturbation theory in r²SCAN+rVV10 by our DFT code, on a shifted 2×2×2 mesh, with the ions' part from the harmonic modes at Γ. One soft mode can dominate that part in a cell.", "known_error": "These weren't themselves checked against measurements. In 356 oxide cells both constants were a median 2% above those of a method in VASP, whose static constant erred by about 25% against measured oxides. That one was 1.6 to 1.8 times too high for five of nine films with much La or Zr, and only 0.4 to 0.6 of the four highest measured constants, those of Nb₂O₅, SrTa₂O₆, LaLuO₃ and a bismuth borate.", "electronic_dielectric_constant": 2.95, "static_dielectric_constant": 7.53, "mean_born_charges_e": {"Ga": 2.84, "Ge": 3.39, "O": -1.77, "Ta": 5.37}}, "run_times": ["r²SCAN+rVV10 relaxation, perturbation theory with a field and Allen–Feldman sums in our DFT code (103 atoms): 713 s on 16 vCPUs (AMD EPYC)."]}